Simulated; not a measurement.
{"formula": "LiYbPb", "space_group": "P-6m2", "property": "electric field gradients and quadrupole couplings", "method": {"name": "r²SCAN", "program": "dft", "known_error": "In our tests on 74 crystals, none a known magnet or with a U, 83 quadrupole couplings lay typically 10% from the measured ones, but small ones can be far off, and in four salts with nearly degenerate d orbitals Fe's Mössbauer splittings were mostly 1.6 to 3 times too large."}, "notes": ["The gradients are for atoms at rest. Vzz is the tensor's principal value of largest size. A coupling is the size of eQVzz/h, for the isotope's tabulated quadrupole moment Q (Stone, IAEA, INDC(NDS)-0833, 2021). A site's number counts its element's sites in the structure's order.", "Spin–orbit coupling is left out, which can move the gradients at and beside Yb and Pb. In our tests it moved some heavy elements' by next to nothing, and Bi's in Bi₂Se₃ by over half.", "We haven't compared a gradient at Pb1 and Pb2 with measurement, so the known error doesn't cover it.", "The gradients are those of the magnetic state, whose order, uneven filling of the orbitals or slight distortion can give a site a gradient or an asymmetry that the structure's symmetry forbids. Where it makes a site's atoms differ, the largest is given. An NQR line leaves out the hyperfine field of that order, which would split it.", "The remaining notes are on the crystal's structure and ground state.", "r²SCAN binds trivalent Yb too weakly, by about 0.6 eV for each Yb atom beyond its usual error, and divalent YbCl₂ by 0.4, in our tests against measurement. It also puts Yb's filled 4f levels too high, which narrows the gap of a compound of divalent Yb or closes it."], "caution": "Some of these results are doubtful; see the notes after them.", "values": {"sites": {"Li1": {"Vzz_1e21_V_per_m2": 0.19, "asymmetry": 0.0, "Vzz_axis": "along c", "isotope": "7Li", "quadrupole_coupling_size_MHz": 0.182, "highest_NQR_line_MHz": 0.091}, "Li2": {"Vzz_1e21_V_per_m2": 0.11, "asymmetry": 0.0, "Vzz_axis": "along c", "isotope": "7Li", "quadrupole_coupling_size_MHz": 0.106, "highest_NQR_line_MHz": 0.053}, "Yb1": {"Vzz_1e21_V_per_m2": null}, "Yb2": {"Vzz_1e21_V_per_m2": null}, "Pb1": {"Vzz_1e21_V_per_m2": 13.0, "asymmetry": 0.04}, "Pb2": {"Vzz_1e21_V_per_m2": 58.3, "asymmetry": 0.01}}}, "structure": {"cell": {"a": 4.872, "c": 10.8}, "sites": [["Li", "1a", 0, 0, 0], ["Li", "2h", "1/3", "2/3", 0.3052], ["Yb", "1f", "2/3", "1/3", 0.5], ["Yb", "2i", "2/3", "1/3", 0.1666], ["Pb", "1c", "1/3", "2/3", 0], ["Pb", "2g", 0, 0, 0.344]], "relaxed_in": "r²SCAN", "starting_structure": "a measured one from the Crystallography Open Database"}, "ground_state": {"method": "r²SCAN", "program": "dft", "energy_above_hull_meV_per_atom": 0, "magnetic_order": "antiferromagnetic"}, "notes_on_the_results": {"notes": ["In 10²¹ V/m², Vzz comes out as −5.29 (asymmetry 0.01) at Yb1 and −3.34 (asymmetry 0.10) at Yb2. That isn't given as a value, since the f shell may be partly filled, and this calculation can't be relied on for which of its orbitals are filled.", "At Pb1 and Pb2, a coarser mesh of k-points may change the gradient by up to a quarter, or by 0.04 × 10²¹ V/m² where it is small.", "The remaining notes are on the crystal's structure and ground state.", "Learned potentials relaxed some other structures of this formula and put them higher, and DFT didn't calculate them, so one may still be lower.", "DFT often gives a metal weak moments that the real one lacks, so this one's may not be real.", "Spin–orbit coupling takes the ground state's density of states at the Fermi level from 1.24 to 4.25 per eV per atom. So large a change may come from a sharp peak, and is then unreliable.", "Spin–orbit coupling takes the ground state's largest spin moment from 0.21 to 0.14 μB."]}, "run_times": {"this_property": ["r²SCAN single point with electric field gradients (18 atoms, 480 k-points, spin-polarised): 8.8 min on 32 vCPUs (AMD EPYC).", "r²SCAN single point with electric field gradients (18 atoms, 200 k-points, spin-polarised): 10 min on 16 vCPUs (AMD EPYC).", "Together these used 7.4 vCPU-hours."]}}